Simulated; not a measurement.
{"formula": "La2Rh3PtSi4", "space_group": "P-4m2", "property": "relaxed structure and formation energy", "method": {"name": "r²SCAN", "program": "dft", "known_error": "On alloys and other crystals with few anions or none in our tests, it missed measured formation enthalpies by 0.05 eV per atom and volumes by 1.5% on average. Its competing phases and elements may have used any of our builds. Put on one zero, their energies agreed within 0.13 meV per atom in nine of ten, but about one magnetic run in fifty ended in another state."}, "notes": ["A learned potential took the relaxation's first steps, and DFT finished it. No distortion of lower symmetry was looked for, except any that an order of spins or orbitals brings, so the crystal may be unstable against one.", "The values with spin–orbit coupling rest on a further run, with no atom moved. All the others leave it out.", "The hull is built from a list of measured and predicted phases of these elements, in the same method. Most of those were relaxed by a learned potential and then loosely by DFT, which in a few left the potential's cell as it was.", "In our tests the cohesive energies of 22 transition metals missed by 0.4 eV per atom on average, and a compound carries its elements' errors in proportion.", "The states at the Fermi level are averaged over about 0.1 eV.", "A label such as Rh1 counts that element's sites, in the structure's order.", "The formation energy is relative to double hcp La, fcc Rh, fcc Pt and diamond Si.", "Our list of phases has no other structure of this formula, so none was compared."], "values": {"formation_energy_eV_per_atom": -1.084, "energy_above_hull_meV_per_atom": 64, "cohesive_energy_eV_per_atom": 5.94, "band_gap_eV": 0.0, "states_at_fermi_level_per_eV_per_atom": 0.54, "unenhanced_sommerfeld_coefficient_mJ_per_K2_per_mol_of_atoms": 1.27, "density_g_per_cm3": 8.4, "volume_Å3_per_atom": 17.68, "magnetic_order": "none", "formation_energy_with_spin_orbit_eV_per_atom": -1.081, "band_gap_with_spin_orbit_eV": 0.0, "states_at_fermi_level_with_spin_orbit_per_eV_per_atom": 0.53, "dimensions_of_bonding": 3, "is_polar": false, "nearest_neighbours_Å": {"Rh–Si": 2.44, "Pt–Si": 2.48, "La–Rh": 3.18}, "neighbours": {"La": "6 Rh (4 at 3.18 and 2 at 3.35 Å), 8 Si (4 at 3.20 and 4 at 3.23 Å) and 2 Pt at 3.35 Å", "Rh1": "4 Si at 2.48 Å, 4 Pt at 2.96 Å and 4 La at 3.35 Å", "Rh2": "5 Si (4 at 2.44 and 1 at 2.45 Å) and 4 La at 3.18 Å", "Pt": "4 Si at 2.48 Å, 4 Rh at 2.96 Å and 4 La at 3.35 Å", "Si1 and Si2": "4 Rh at 2.44 Å, 4 Si at 2.96 Å and 4 La at 3.20 Å", "Si3": "3 Rh (1 at 2.45 and 2 at 2.48 Å), 2 Pt at 2.48 Å and 4 La at 3.23 Å"}, "shortest_distances_of_other_pairs_Å": {"Rh–Rh": 3.88}, "lowest_mixture_of_other_formulas": [{"formula": "LaRh2Si2", "space_group": "I4/mmm", "share_of_atoms": 0.667, "formation_energy_eV_per_atom": -1.129, "structure_is_from": "the Materials Project"}, {"formula": "La2RhPt3Si4", "space_group": "P-4m2", "share_of_atoms": 0.333, "formation_energy_eV_per_atom": -1.185, "structure_is_from": "Alexandria"}], "energy_above_that_mixture_meV_per_atom": 64}, "structure": {"cell": {"a": 4.185, "c": 10.096}, "sites": [["La", "2g", 0, 0.5, 0.2597], ["Rh", "1a", 0, 0, 0], ["Rh", "2g", 0, 0.5, 0.6245], ["Pt", "1b", 0.5, 0.5, 0], ["Si", "1c", 0.5, 0.5, 0.5], ["Si", "1d", 0, 0, 0.5], ["Si", "2g", 0, 0.5, 0.8675]], "relaxed_in": "r²SCAN", "before_relaxation": {"source": "a calculated one from the Alexandria database", "space_group": "P-4m2", "cell": {"a": 4.206, "c": 10.109}, "sites": [["La", "2g", 0, 0.5, 0.2604], ["Rh", "1a", 0, 0, 0], ["Rh", "2g", 0, 0.5, 0.6247], ["Pt", "1b", 0.5, 0.5, 0], ["Si", "1c", 0.5, 0.5, 0.5], ["Si", "1d", 0, 0, 0.5], ["Si", "2g", 0, 0.5, 0.8665]]}}, "notes_on_the_results": {"notes": ["No lower state came from starting with parallel or opposed spins. The first, coarse run had moments, which died in the relaxation."]}, "run_times": {"relaxation_and_ground_state": ["The learned potential PET-MAD, first guess at the structure, which DFT may not use (10 atoms): 10 s on 4 vCPUs (AMD EPYC).", "r²SCAN single point, 8 runs (10 atoms): from 13 s (200 k-points, light settings) to 31 s (486 k-points) on 4 vCPUs (Intel Xeon), summing to 2.9 min.", "r²SCAN single point, 3 runs (20 atoms, spin-polarised, light settings): from 10 s (100 k-points) to 27 s (128 k-points) on 16 vCPUs, summing to 48 s.", "r²SCAN relaxation, 3 runs (10 atoms): from 9 s (486 k-points, 4 steps) to 32 s (256 k-points, spin-polarised, 5 steps) on 16 vCPUs, summing to 54 s.", "r²SCAN single point with band energies (10 atoms, 256 k-points, bands at 126 k-points): 18 s on 16 vCPUs (Intel Xeon).", "r²SCAN single point with density of states (10 atoms, 147 k-points, 1,176-point k-mesh for the density of states): 22 s on 4 vCPUs (Intel Xeon).", "r²SCAN+SOC single point with density of states (10 atoms, 147 k-points, 1,176-point k-mesh for the density of states): 81 s on 16 vCPUs (Intel Xeon).", "Together these used 67 vCPU-minutes."]}}